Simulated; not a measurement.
{"formula": "La2Rh3IrSn4", "space_group": "P-4m2", "property": "Mössbauer parameters", "of": {"nucleus": "193Ir"}, "method": {"name": "r²SCAN", "program": "dft", "known_error": "These runs use's own PAW data, which differ from the ground state's."}, "notes": ["Spin–orbit coupling is left out, which can move the gradients at and beside Ir and Sn. In our tests it moved some heavy elements' by next to nothing, and Bi's in Bi₂Se₃ by over half."], "structure": {"cell": {"a": 4.505, "c": 10.752}, "sites": [["La", "2g", 0, 0.5, 0.2475], ["Rh", "1a", 0, 0, 0], ["Rh", "2g", 0, 0.5, 0.6306], ["Ir", "1b", 0.5, 0.5, 0], ["Sn", "1c", 0.5, 0.5, 0.5], ["Sn", "1d", 0, 0, 0.5], ["Sn", "2g", 0, 0.5, 0.8711]], "relaxed_in": "r²SCAN", "starting_structure": "a calculated one from the Alexandria database"}, "values": {"sites": {"Ir": {"isomer_shift_mm_per_s": -0.53, "quadrupole_splitting_mm_per_s": 0.11, "Vzz_1e21_V_per_m2": 0.71, "asymmetry": 0, "Vzz_axis": "along c"}}}, "ground_state": {"method": "r²SCAN", "program": "dft", "energy_above_hull_meV_per_atom": 11, "magnetic_order": "none"}, "notes_on_the_results": {"notes": ["The parameters are for atoms at rest. Velocities are for the γ ray of 73 keV. The splitting has the sign of eQVzz, for the ground level's tabulated quadrupole moment Q of +751 mb (Stone, IAEA, INDC(NDS)-0833, 2021).", "At Ir, a coarser mesh of k-points changes the quadrupole splitting by 0.02 mm/s.", "By Löwdin's projections in the DFT code, Ir's d orbitals hold 8.17 electrons, and dxy + dx²−y² − (dxz + dyz)/2 − dz² is −0.14, with z along the axis of Vzz. These counts move charge from anions to cations, so they compare only between sites with like neighbours, and to about 0.03 electron. A positive imbalance makes Vzz more positive, but uneven p orbitals, which aren't counted, often outweigh it.", "The isomer shift is against Ir metal, from the density at the nucleus by a straight line that is fitted to the measured shifts of 7 sites. So few sites make the known error itself unsure, and five of them are complex ions, which we calculated in salts of our own choice."]}, "run_times": {"this_property": ["r²SCAN single point with electric field gradients (10 atoms, 1,800 k-points): 3.1 min on 4 vCPUs (Intel Xeon).", "r²SCAN single point with electric field gradients on a coarser k-mesh as a check (10 atoms, 800 k-points): 56 s on 4 vCPUs (Intel Xeon).", "r²SCAN single point (10 atoms, 384 k-points): 33 s on 4 vCPUs (AMD EPYC).", "Together these used 18 vCPU-minutes."]}}